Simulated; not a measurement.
{"formula": "Sc3AsTe3", "space_group": "P2_1/m", "property": "lattice thermal conductivity", "of": {"temperature_K": 300}, "method": {"name": "the phonons' Boltzmann equation with three-phonon, four-phonon and isotope scattering but none by electrons, and wave-like tunnelling between branches, on forces from r²SCAN+rVV10", "program": "The DFT code, phono3py 4.13 and FourPhonon 1.3, with our own scripts for the force constants", "known_error": "In our test on six metals, against the lattice's part in published calculations that have the electrons' scattering, three came within 15% and three were about 2 to 4 times too high, and four carbides and nitrides that we checked for their high values were 4 to 9 times too high."}, "notes": ["The crystal is taken as perfectly ordered, and any mixing of its elements on one kind of site, as in a solid solution, would usually lower the conductivity, and greatly if their masses differ widely.", "The conductivity is a mean over directions, for the perfect lattice as it is at 0 K, whether or not that survives to this temperature.", "The force constants were fitted to the forces in 100 randomly displaced supercells, without the long-range forces of Born charges, which need a gap.", "The strongest bonds set the cubic forces' share, which says little of a loosely held atom.", "The carriers' medians are weighted by the heat that each mode carries, and that of the free path needn't be the product of the other two. These medians follow whichever modes still carry the heat, so more scattering can raise them.", "Branches are counted from the lowest at each wavevector.", "The phonons' mesh has 595 wavevectors, and a listed mode's share of the heat is that of all its equivalent wavevectors together. The modes nearest Γ also stand for the longer waves that the mesh misses, so their shares, and those of the lowest frequencies, depend on the mesh.", "Tunnelling between branches is in the conductivity, and is left out of the shares of the heat and of the medians.", "An element's sites are numbered in the order in which the structure lists them.", "The heat capacity and the diffusivity too are the vibrations' alone.", "The supercells' electrons are smeared by 0.2 eV, which weakens any anomaly that comes from the Fermi surface.", "Wavevectors q are in the reciprocal axes of the conventional cell.", "The values leave out spin–orbit coupling."], "values": {"conductivity_W_per_m_K": 4.4, "conductivity_by_axis_W_per_m_K": {"a": 3.5, "b": 6.4, "c": 3.5}, "principal_conductivities_W_per_m_K": [3.3, 3.6, 6.4], "isotopically_pure_conductivity_W_per_m_K": 4.5, "conductivity_in_100_nm_grains_W_per_m_K": 2.7, "conductivity_by_axis_within_one_100_nm_grain_W_per_m_K": {"a": 1.9, "b": 4.3, "c": 1.9}, "frequency_below_which_heat_is_carried_in_100_nm_grains_cm-1": {"50%": 59, "90%": 136}, "percent_of_heat_by_the_lowest_three_branches_in_100_nm_grains": 47, "lattice_thermal_diffusivity_mm2_per_s": 3.0, "isochoric_heat_capacity_MJ_per_m3_K": 1.48, "heat_carriers": {"median_free_path_nm": 42, "median_speed_km_per_s": 1.8, "median_lifetime_ps": 23, "percent_of_heat_capacity_that_carries_half_the_heat": 1.4}, "frequency_below_which_heat_is_carried_cm-1": {"50%": 45, "90%": 107}, "percent_of_heat_by_frequency_cm-1": {"0 to 20": 17, "20 to 40": 27, "40 to 60": 23, "60 to 80": 14, "80 to 100": 7, "100 to 120": 3, "120 to 140": 3, "140 to 160": 2, "over 160": 3}, "percent_of_heat_by_branch": {"1": 28, "2": 19, "3": 17, "4": 6, "5": 7, "6": 3, "7 to 42": 21}, "modes_that_carry_the_most_heat": [{"branch": 2, "at": "q = (1/7, 1/17, 0)", "equivalent_wavevectors": 4, "frequency_cm-1": 18, "speed_km_per_s": 2.2, "lifetime_ps": 230, "percent_of_heat": 3.2}, {"branch": 2, "at": "q = (0, 0, 1/5)", "equivalent_wavevectors": 2, "frequency_cm-1": 13, "speed_km_per_s": 2.2, "lifetime_ps": 360, "percent_of_heat": 3.1}, {"branch": 1, "at": "q = (1/7, 1/17, 0)", "equivalent_wavevectors": 4, "frequency_cm-1": 17, "speed_km_per_s": 2.2, "lifetime_ps": 200, "percent_of_heat": 2.7}, {"branch": 1, "at": "q = (1/7, 0, 0)", "equivalent_wavevectors": 2, "frequency_cm-1": 13, "speed_km_per_s": 2.2, "lifetime_ps": 320, "percent_of_heat": 2.7}, {"branch": 1, "at": "q = (0, 0, 1/5)", "equivalent_wavevectors": 2, "frequency_cm-1": 13, "speed_km_per_s": 2.2, "lifetime_ps": 300, "percent_of_heat": 2.5}, {"branch": 1, "at": "q = (0, 1/17, 0)", "equivalent_wavevectors": 2, "frequency_cm-1": 11, "speed_km_per_s": 2.3, "lifetime_ps": 260, "percent_of_heat": 1.9}, {"branch": 1, "at": "q = (1/7, 1/17, −1/5)", "equivalent_wavevectors": 4, "frequency_cm-1": 22, "speed_km_per_s": 2.2, "lifetime_ps": 150, "percent_of_heat": 1.8}, {"branch": 3, "at": "q = (0, 1/17, 0)", "equivalent_wavevectors": 2, "frequency_cm-1": 21, "speed_km_per_s": 4.2, "lifetime_ps": 77, "percent_of_heat": 1.8}], "heat_capacity_weighted_anharmonic_linewidth_percent_of_frequency": 1.1, "cubic_forces_at_classical_thermal_displacements_percent_of_harmonic": 18, "four_phonon_percent_of_heat_carrying_phonons_scattering": 5, "tunnelling_percent_of_conductivity": 3}, "structure": {"cell": {"a": 8.151, "b": 4.015, "c": 11.389, "beta": 89.94}, "sites": [["Sc", "2e", 0.1092, 0.25, 0.1213], ["Sc", "2e", 0.1294, 0.25, 0.6298], ["Sc", "2e", 0.6458, 0.25, 0.1307], ["As", "2e", 0.1215, 0.25, 0.8785], ["Te", "2e", 0.1302, 0.25, 0.372], ["Te", "2e", 0.6208, 0.25, 0.3744], ["Te", "2e", 0.6254, 0.25, 0.8739]], "relaxed_in": "r²SCAN+rVV10", "starting_structure": "a calculated one from the Alexandria database"}, "ground_state": {"method": "r²SCAN+rVV10", "program": "dft", "energy_above_hull_meV_per_atom": 48, "magnetic_order": "none"}, "notes_on_the_results": {"notes": ["The direction of the lowest principal value lies 45° from a.", "In r²SCAN+rVV10 the crystal has no gap, or one of under 0.1 eV. Heat that electrons carry, which is most of a good metal's, is left out, and so is their scattering of phonons. In our test, InAs, InSb and black phosphorus, whose calculated gaps are under 0.1 eV, came within 13% of their measured conductivities. Cu, TiC and θ-TaN came within 15% of the lattice's part in published calculations that have that scattering, but W was 4 times as high. Al was about 2 to 3.5 times as high as published even without it. TiN, HfN, TaC and NbC, which were checked for their high values, were 4 to 9 times as high as published lattice parts.", "The conductivity would be 6% higher without four-phonon scattering, and 2% lower in the relaxation-time approximation.", "Our own correction for the longest sound waves, which phono3py's mesh samples poorly, gives 11% of the conductivity.", "The grains' walls are taken to scatter every phonon. The conductivity in grains includes 0.12 W/(m K) of tunnelling, which was calculated again with the walls' scattering added to the modes' widths. The values by axis within one grain include tunnelling.", "By the fitted force constants, the lowest optical mode at Γ is 53 cm⁻¹, moving the atoms mostly along a, with 78% of its kinetic energy on Te (37% on Te1 and 34% on Te2) and 17% on Sc (12% on Sc2); and the lowest mode of the waves that double the cell, at q = (0, 0, 1/2), is 28 cm⁻¹, moving the atoms mostly along a, with 55% of its kinetic energy on Te (32% on Te3 and 12% on Te1), 27% on Sc (11% on Sc1 and 11% on Sc3) and 18% on As. Under 40 cm⁻¹ the fit can be off by tens of cm⁻¹, and can hide a weak instability. A mode can be low because its atoms are heavy, so these shares needn't show which atom is held most loosely.", "A separate calculation of its harmonic spectrum, by frozen waves, found no imaginary mode at its own wavevectors."]}, "run_times": {"this_property": ["Drawing of randomly displaced supercells: 2 s on 4 vCPUs (AMD EPYC).", "r²SCAN+rVV10 single point, 104 runs: from 24 s (42 atoms, 18 k-points) to 2.1 min (70 atoms, 30 k-points) on 16 vCPUs (AMD EPYC), summing to 85 min.", "phono3py and FourPhonon, phonon Boltzmann transport with three-phonon scattering and randomly sampled four-phonon processes, after a fit of force constants to given forces (14 atoms, 595 three-phonon q-points): 6.9 min on 16 vCPUs (AMD EPYC).", "Together these used 25 vCPU-hours."]}}